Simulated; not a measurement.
{"formula": "SrIn4Ga3", "space_group": "P4/mmm", "property": "electric field gradients and quadrupole couplings", "method": {"name": "r²SCAN", "program": "dft", "known_error": "In our tests on 74 crystals, 83 quadrupole couplings of various elements lay typically 10% from the measured ones, and within 25% four times in five, though small ones can be far off."}, "notes": ["The gradients are for atoms at rest. Vzz is the tensor's principal value of largest size. A coupling is the size of eQVzz/h, for the isotope's tabulated quadrupole moment Q (Stone, IAEA, INDC(NDS)-0833, 2021). A site's number counts its element's sites in the structure's order.", "Spin–orbit coupling is left out, which can move the gradients at and beside In. In our tests it moved some heavy elements' by next to nothing, and Bi's in Bi₂Se₃ by over half."], "caution": "Some of these results are doubtful; see the notes after them.", "values": {"sites": {"Sr": {"Vzz_1e21_V_per_m2": 0.14, "asymmetry": 0.0, "isotope": "87Sr", "quadrupole_coupling_size_MHz": 1.03, "highest_NQR_line_MHz": 0.172}, "In": {"Vzz_1e21_V_per_m2": -5.71, "asymmetry": 0.18, "isotope": "115In", "quadrupole_coupling_size_MHz": 107, "highest_NQR_line_MHz": 17.7}, "Ga1": {"Vzz_1e21_V_per_m2": -1.47, "asymmetry": 0.0, "Vzz_axis": "along c", "isotope": "69Ga", "quadrupole_coupling_size_MHz": 6.06, "highest_NQR_line_MHz": 3.03}, "Ga2": {"Vzz_1e21_V_per_m2": -3.76, "asymmetry": 0.0, "Vzz_axis": "along c (towards a neighbouring Ga)", "isotope": "69Ga", "quadrupole_coupling_size_MHz": 15.6, "highest_NQR_line_MHz": 7.78}}}, "structure": {"cell": {"a": 4.932, "c": 8.214}, "sites": [["Sr", "1a", 0, 0, 0], ["In", "4i", 0, 0.5, 0.3168], ["Ga", "1b", 0, 0, 0.5], ["Ga", "2h", 0.5, 0.5, 0.1509]], "relaxed_in": "r²SCAN", "starting_structure": "a calculated one from the Alexandria database"}, "ground_state": {"method": "r²SCAN", "program": "dft", "energy_above_hull_meV_per_atom": 34, "magnetic_order": "none"}, "notes_on_the_results": {"notes": ["At Ga1, a coarser mesh of k-points changes the gradient by 8%.", "By Löwdin's projections, Ga1's p orbital along the axis of Vzz holds 0.77 electrons, and the two across it 0.71 each on average; Ga2's p orbital along the axis of Vzz holds 0.76 electrons, and the two across it 0.75 each on average. These counts move charge from anions to cations, so they compare only between sites with like neighbours, and to about 0.03 electron. In our tests an imbalance of under 0.2 electron followed the gradient poorly.", "At Sr and In, a coarser mesh of k-points may change the gradient by up to a quarter, or by 0.04 × 10²¹ V/m² where it is small."]}, "run_times": {"this_property": ["r²SCAN single point with electric field gradients (8 atoms, 1,960 k-points): 14 s on 16 vCPUs (AMD EPYC).", "r²SCAN single point with electric field gradients (8 atoms, 968 k-points): 23 s on 4 vCPUs (AMD EPYC).", "r²SCAN single point (8 atoms, 432 k-points): 23 s on 4 vCPUs (AMD EPYC).", "Together these used 6.8 vCPU-minutes."]}}